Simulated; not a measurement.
{"formula": "SiSe2", "space_group": "P2_1/c", "property": "one free layer's structure and bands, and the energy to peel it off the crystal", "method": {"name": "r²SCAN+rVV10, with HSE06 for the gap that is marked so", "program": "dft", "known_error": "In our tests its exfoliation energies lay within the wide scatter of measurements for three crystals and 35% under the one measurement for a fourth, the gaps of 11 monolayers were on average a fifth narrower than tunnelling spectra give on a substrate (which itself narrows them), and the ionisation energies of three dichalcogenides were within 0.15 eV of the usual values on a substrate, so that with the narrow gaps their affinities came out 0.4 to 0.6 eV too large, while wide-gap BN's ionisation energy was 1.5 eV too small. Those tests were all without HSE06."}, "notes": ["The layer's values leave out spin–orbit coupling.", "The shortest contact between the crystal's layers is Se–Se.", "The layer was relaxed with about 14 Å of vacuum between its images, keeping its symmetry, and wasn't tested for distortions or unstable vibrations. Its cell is converged to about 0.3% by its stress, with any steps made between relaxations in fixed cells.", "The space group and the ground state are the bulk crystal's, as are the sizes of the errors in the later notes, though their warnings about the method hold for the layer too.", "The remaining notes are on the crystal's structure and ground state.", "A crystal with this formula and space group has been made, but this one began from another, predicted structure, and needn't have the same arrangement of atoms.", "The gap in r²SCAN+rVV10 is typically 20 to 30% too narrow, by our tests."], "caution": "Some of these results are doubtful; see the notes after them.", "structure": {"free_layer": {"layer_group_in_its_standard_setting": "p2_1/b11", "cell": {"a": 6.887, "b": 16.504, "gamma": 90.0}, "columns": ["element", "x", "y", "height_Å"], "atoms": [["Si", 0.4084, 0.7312, -0.415], ["Si", 0.9084, 0.7688, -0.415], ["Si", 0.4155, 0.0776, -0.376], ["Si", 0.9155, 0.4224, -0.376], ["Si", 0.0845, 0.5776, 0.376], ["Si", 0.5845, 0.9224, 0.376], ["Si", 0.0916, 0.2312, 0.415], ["Si", 0.5916, 0.2688, 0.415], ["Se", 0.1579, 0.7508, -1.882], ["Se", 0.6579, 0.7492, -1.882], ["Se", 0.4625, 0.9641, -1.637], ["Se", 0.9625, 0.5359, -1.637], ["Se", 0.0853, 0.3182, -1.348], ["Se", 0.5853, 0.1818, -1.348], ["Se", 0.0898, 0.1029, -0.432], ["Se", 0.5898, 0.3971, -0.432], ["Se", 0.4102, 0.6029, 0.432], ["Se", 0.9102, 0.8971, 0.432], ["Se", 0.4147, 0.8182, 1.348], ["Se", 0.9147, 0.6818, 1.348], ["Se", 0.0375, 0.4641, 1.637], ["Se", 0.5375, 0.0359, 1.637], ["Se", 0.3421, 0.2508, 1.882], ["Se", 0.8421, 0.2492, 1.882]], "relaxed_in": "r²SCAN+rVV10"}, "bulk_crystal": {"cell": {"a": 6.877, "b": 16.45, "c": 11.982, "beta": 90.69}, "sites": [["Si", "4e", 0.1616, 0.1543, 0.2789], ["Si", "4e", 0.1658, 0.5034, 0.2927], ["Si", "4e", 0.3355, 0.1507, 0.7227], ["Si", "4e", 0.336, 0.693, 0.2247], ["Se", "4e", 0.0888, 0.6707, 0.0996], ["Se", "4e", 0.1617, 0.0274, 0.2011], ["Se", "4e", 0.161, 0.2467, 0.1384], ["Se", "4e", 0.2236, 0.1119, 0.8938], ["Se", "4e", 0.281, 0.0347, 0.6219], ["Se", "4e", 0.3324, 0.6092, 0.3757], ["Se", "4e", 0.3379, 0.676, 0.7879], ["Se", "4e", 0.4177, 0.171, 0.3986]], "relaxed_in": "r²SCAN+rVV10", "starting_structure": "a guess, made by putting other elements into another crystal's structure, and relaxing or resizing it with learned potentials"}}, "values": {"exfoliation_energy_meV_per_Å2": 11.4, "exfoliation_energy_meV_per_atom": 54, "layer_band_gap_eV": 2.76, "layer_gap_is_direct": true, "layer_valence_top_at": "Γ", "layer_conduction_bottom_at": "Γ", "layer_band_gap_hse06_eV": 3.3, "layer_ionisation_energy_eV": 6.05, "layer_electron_affinity_eV": 3.3, "layer_magnetic_order": "none", "layer_thickness_between_outermost_nuclei_Å": 3.76, "layer_strain_when_freed_percent": {"least": 0.1, "greatest": 0.3}, "layer_spacing_in_the_crystal_Å": 5.99, "shortest_contact_between_layers_Å": 3.58}, "ground_state": {"method": "r²SCAN+rVV10", "program": "dft", "energy_above_hull_meV_per_atom": 0, "magnetic_order": "none"}, "notes_on_the_results": {"notes": ["Where the edges lie is less sure than the gap, since other valleys may come close.", "In HSE06, by the DFT code, at the same positions and without spin–orbit coupling, the layer's gap is 3.30 eV, direct or nearly so. The crystal's gap in HSE06 is 3.09 eV."]}, "run_times": {"this_property": ["r²SCAN+rVV10 single point, 12 runs: from 16 s (24 atoms, 8 k-points, cell with vacuum) to 67 s (48 atoms, 24 k-points) on 16 vCPUs, summing to 8.6 min.", "r²SCAN+rVV10 relaxation in a fixed cell, 4 runs (24 atoms, 8 k-points, cell with vacuum): from 30 s (6 steps) to 51 s (7 steps) on 16 vCPUs, summing to 2.4 min.", "r²SCAN+rVV10 single point with band energies, 2 runs (24 atoms, 8 k-points, cell with vacuum): 52 s (bands at 16 k-points) and 76 s (bands at 38 k-points) on 16 vCPUs (Intel Xeon).", "HSE06 single point with band energies, 2 runs: 29 s (24 atoms, 3 k-points, bands at 3 k-points, cell with vacuum) and 32 s (48 atoms, 4 k-points, bands at 1 k-point) on 32 vCPUs.", "Together these used 4.0 vCPU-hours."]}}